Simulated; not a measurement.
{"formula": "La3MnAlS7", "space_group": "P6_3", "property": "band gap and magnetic moments under pressure", "method": {"name": "r²SCAN, from cells of slightly less and more volume with the shape and atoms relaxed, at 0 K", "program": "dft", "known_error": "In our tests of r²SCAN on nine mostly stiff crystals without moments, the gap's dE/d ln V was on average 1.0 eV from the measured one and its dE/dP 7 meV per GPa, though a soft crystal's error per GPa can be many times that, and those tests say nothing of a magnet's slopes."}, "notes": ["The remaining notes are on the crystal's structure and ground state.", "r²SCAN can choose the wrong magnetic order, or give one to a crystal that really has none."], "caution": "Some of these results are doubtful; see the notes after them.", "structure": {"cell": {"a": 10.261, "c": 6.064}, "sites": [["La", "6c", 0.1377, 0.3749, 0], ["Mn", "2a", 0, 0, 0.2813], ["Al", "2b", "1/3", "2/3", 0.4198], ["S", "2b", "1/3", "2/3", 0.7851], ["S", "6c", 0.0869, 0.2331, 0.5393], ["S", "6c", 0.1033, 0.5843, 0.2739]], "relaxed_in": "r²SCAN", "starting_structure": "a calculated one from the Materials Project"}, "values": {"gap_slope_with_pressure_meV_per_GPa": null, "gap_slope_with_log_volume_eV": null, "least_direct_gap_slope_with_log_volume_eV": null, "log_moment_slope_with_log_volume": 0.17, "hydrostatic_bulk_modulus_GPa": 59.6}, "ground_state": {"method": "r²SCAN", "program": "dft", "energy_above_hull_meV_per_atom": 0, "band_gap_eV": 2.13, "magnetic_order": "antiferromagnetic"}, "notes_on_the_results": {"notes": ["With 2% less and more volume (steps of 0.02 in ln V), and the shape and atoms relaxed, in the same magnetic order, the pressure changes by +1.27 and −1.11 GPa, which is a bulk modulus of 59.6 GPa. Each 1% of volume changes a by 0.22% and c by 0.55%.", "The r²SCAN gap changes by −9 meV when squeezed and by −1 meV when stretched. Those make no single slope. The squeezed side alone gives a dE/d ln V of 0.44 eV and the stretched side −0.05, and neither counts as a result.", "The least direct gap changes by −4 meV when squeezed and by −5 meV when stretched. Those make no single slope. The squeezed side alone gives a dE/d ln V of 0.18 eV and the stretched side −0.24, and neither counts as a result.", "The integral of the spin density's size, which is 0.39 μB per atom, changes by −0.35% when squeezed and by +0.33% when stretched, so d ln m/d ln V is 0.17.", "The remaining notes are on the crystal's structure and ground state.", "Without a U, the gap in r²SCAN of a compound with moments on an open d shell can be several times too narrow."]}, "run_times": {"this_property": ["r²SCAN relaxation in a fixed cell, 7 runs (24 atoms, 96 k-points, spin-polarised): from 47 s (1 step) to 2.0 min (5 steps) on 16 vCPUs (AMD EPYC), summing to 10 min.", "r²SCAN single point with band energies, 3 runs (24 atoms, 96 k-points, spin-polarised): from 53 s (bands at 43 k-points) to 63 s (bands at 42 k-points) on 16 vCPUs (AMD EPYC), summing to 3.0 min.", "Together these used 3.6 vCPU-hours."]}}